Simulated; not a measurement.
{"formula": "Ag2CdGeTeSe3", "space_group": "Cm", "property": "point defect", "of": {"defect": "Li on Cd's site"}, "method": {"name": "HSE06 supercell at one k-point, with the atoms held where r²SCAN+rVV10 left them after a search in PBEsol, and corrected for its size", "program": "VASP 6.6.1, with our DFT code for the band gap and the permittivities, and pydefect 0.10.1 for the correction", "known_error": "Only two deep acceptors' levels were checked, which were 0.06 and 0.13 eV deeper than measured."}, "notes": ["Charges from +1 to −1 were calculated, in a supercell of 48 atoms whose images lie 11.2 Å apart. There, at one mean-value k-point, away from Γ, VASP relaxed eight defect structures with PBEsol, and then, with r²SCAN+rVV10, the best at each charge that the defect held. A relaxation stops, often at its first step in the second functional, once it is predicted to gain under 4 meV more in the first or 8 meV in the second, and that gain is counted. One that runs out of steps may have up to 50 meV left. The size correction (after Kumagai and Oba) uses a static permittivity of 10.6 to 11.8 by axis, from our DFT code's perturbation theory with r²SCAN. That functional gives this crystal a direct gap of only 0.20 eV, so the permittivity is a rough one, from a coarse k-mesh that avoids the points of high symmetry.", "The remaining notes are on the crystal's structure and ground state.", "r²SCAN+rVV10 puts Cu's and Ag's filled d levels too high, so such a compound's gap is typically 0.6 to 1.1 eV too narrow, and can close."], "caution": "Some of these results are doubtful; see the notes after them.", "structure": {"cell": {"a": 8.529, "b": 8.358, "c": 7.38, "beta": 124.12}, "sites": [["Ag", "4b", 0, 0.2287, 0], ["Cd", "2a", 0.4705, 0, 0.4801], ["Ge", "2a", 0.9653, 0, 0.4816], ["Te", "2a", 0.3313, 0, 0.7476], ["Se", "2a", 0.8499, 0, 0.7087], ["Se", "4b", 0.3644, 0.2721, 0.2451]], "relaxed_in": "r²SCAN+rVV10", "starting_structure": "a calculated one from the Open Quantum Materials Database"}, "values": {"stable_charges": null, "transition_levels": null}, "ground_state": {"method": "r²SCAN+rVV10", "program": "our DFT code", "energy_above_hull_meV_per_atom": 40, "magnetic_order": "none"}, "notes_on_the_results": {"notes": ["VASP then ran HSE06 on three of the defect's structures and on the perfect cell, with the atoms held. Those are the states that were stable in r²SCAN or might become so, and the hybrid hasn't tested any other charge. The valence-band top is the perfect cell's highest level, moved by r²SCAN's step from its k-point to the true top, and the gap of 0.7 eV is HSE06's by our DFT code. These values leave out spin–orbit coupling, which narrows the ground state's gap by 0.05 eV.", "Its levels in HSE06 aren't settled, since not every run finished soundly.", "Counting from the valence-band top, the study from r²SCAN+rVV10's energies, in the same gap, has (0/−1) shallow, about 0.034 eV from the valence-band top by a hydrogen-like model.", "These further numbers aren't settled. HSE06 has only a state at a charge of −1, and so no level."]}, "run_times": {"this_property": ["Our DFT code, r²SCAN single point, 2 runs (8 atoms): 15 s (45 k-points) and 33 s (180 k-points) on 4 vCPUs (Intel Xeon).", "Our DFT code, r²SCAN single point with band energies (8 atoms, 96 k-points, bands at 194 k-points): 19 s on 16 vCPUs (AMD EPYC).", "Our DFT code, r²SCAN single point with band energies, 3 runs (8 atoms): from 17 s (96 k-points, bands at 5 k-points) to 20 s (100 k-points, bands at 4 k-points) on 4 vCPUs, summing to 56 s.", "Our DFT code, HSE06 single point with band energies, 2 runs (8 atoms, 75 k-points): 2.3 min (bands at 1 k-point) and 3.0 min (bands at 5 k-points) on 16 vCPUs (AMD EPYC).", "Our DFT code, HSE06 single point (8 atoms, 75 k-points): 2.0 min on 16 vCPUs (AMD EPYC).", "Our DFT code, r²SCAN DFPT permittivity and Born charges with their ground state (8 atoms, 36 k-points): 2.0 min on 16 vCPUs (AMD EPYC).", "Our DFT code, r²SCAN DFPT Γ-point phonons with their ground state (8 atoms, 36 k-points): 11 min on 16 vCPUs (AMD EPYC).", "pydefect, finite-size charge corrections, 10 runs: 2 to 3 s each on 4 vCPUs (AMD EPYC), summing to 23 s.", "Its runs, timed or not, include those on the perfect crystal, and the semilocal search for the defect's structures."]}}